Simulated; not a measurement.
{"formula": "AgCuF6", "space_group": "P312", "property": "lattice thermal conductivity", "of": {"temperature_K": 300}, "method": {"name": "the phonons' Boltzmann equation with three-phonon, four-phonon and isotope scattering but none by spins, and wave-like tunnelling between branches, on forces from r²SCAN", "program": "The DFT code, phono3py 4.13 and FourPhonon 1.3, with our own scripts for the force constants", "known_error": "In our test of r²SCAN near 300 K on 44 crystals that are bonded in three dimensions, it lay typically 13% above single crystals' measured values and 50% above polycrystals', and one in ten was off by a factor of 2. None of those was a metal or a magnet, or held hydrogen."}, "notes": ["Ag and Cu are ordered here on sites with like surroundings, over which a real sample may mix them at random. The conductivity is the ordered model's. Scattering by disorder is left out, so the disordered alloy's may be several times lower, above all where it mixes unlike masses.", "The conductivity is a mean over directions, for the perfect lattice as it is at 0 K, whether or not that survives to this temperature.", "The force constants were fitted to the forces in 170 randomly displaced supercells, with Born charges found by perturbation theory with PBEsol+U, on the crystal as relaxed in that, with a U of 5 eV on Ag and 7 eV on Cu.", "The forces are those of the ferrimagnetic state that was calculated, at 0 K. Heat that the spins carry is left out, and so is their scattering of phonons. That scattering would lower the lattice's part, above all where the spins are disordered. In our test at 300 K, MnF₂, MnO and MnTe, and NiO and Fe₂O₃ with a U, came out at 0.7 to 1.4 times their measured conductivities, but Cr₂O₃ at 3.4 times.", "The strongest bonds set the cubic forces' share, which says little of a loosely held atom.", "The carriers' medians are weighted by the heat that each mode carries, and that of the free path needn't be the product of the other two. These medians follow whichever modes still carry the heat, so more scattering can raise them.", "Branches are counted from the lowest at each wavevector.", "The phonons' mesh has 1,331 wavevectors, and a listed mode's share of the heat is that of all its equivalent wavevectors together. The modes nearest Γ also stand for the longer waves that the mesh misses, so their shares, and those of the lowest frequencies, depend on the mesh.", "Tunnelling between branches is in the conductivity, and is left out of the shares of the heat and of the medians.", "The heat capacity and the diffusivity too are the vibrations' alone.", "Wavevectors q are in the reciprocal axes of the conventional cell.", "The remaining notes are on the crystal's structure and ground state.", "r²SCAN can choose the wrong magnetic order, or give one to a crystal that really has none."], "caution": "The crystal's structure or ground state is in some doubt; see the notes after the results.", "values": {"conductivity_W_per_m_K": 9.3, "conductivity_by_axis_W_per_m_K": {"a": 7.4, "b": 7.4, "c": 13}, "isotopically_pure_conductivity_W_per_m_K": 9.3, "conductivity_in_100_nm_grains_W_per_m_K": 6.1, "conductivity_by_axis_within_one_100_nm_grain_W_per_m_K": {"a": 4.6, "b": 4.6, "c": 9.1}, "frequency_below_which_heat_is_carried_in_100_nm_grains_cm-1": {"50%": 78, "90%": 153}, "percent_of_heat_by_the_lowest_three_branches_in_100_nm_grains": 83, "lattice_thermal_diffusivity_mm2_per_s": 3.2, "isochoric_heat_capacity_MJ_per_m3_K": 2.94, "heat_carriers": {"median_free_path_nm": 37, "median_speed_km_per_s": 2.7, "median_lifetime_ps": 12, "percent_of_heat_capacity_that_carries_half_the_heat": 1.5}, "frequency_below_which_heat_is_carried_cm-1": {"50%": 66, "90%": 126}, "percent_of_heat_by_frequency_cm-1": {"0 to 20": 2, "20 to 40": 22, "40 to 60": 20, "60 to 80": 19, "80 to 100": 16, "100 to 120": 9, "120 to 140": 3, "140 to 160": 2, "160 to 180": 1, "180 to 200": 1, "over 200": 4}, "percent_of_heat_by_branch": {"1": 30, "2": 31, "3": 28, "4": 2, "5": 1, "6": 1, "7 to 24": 7}, "modes_that_carry_the_most_heat": [{"branch": 3, "at": "q = (1/11, 0, 0)", "equivalent_wavevectors": 6, "frequency_cm-1": 33, "speed_km_per_s": 4.5, "lifetime_ps": 63, "percent_of_heat": 5.0}, {"branch": 3, "at": "q = (1/11, 0, 1/11)", "equivalent_wavevectors": 12, "frequency_cm-1": 52, "speed_km_per_s": 5.2, "lifetime_ps": 22, "percent_of_heat": 3.9}, {"branch": 2, "at": "q = (1/11, 0, 1/11)", "equivalent_wavevectors": 12, "frequency_cm-1": 29, "speed_km_per_s": 3.5, "lifetime_ps": 42, "percent_of_heat": 3.5}, {"branch": 1, "at": "q = (1/11, 0, 1/11)", "equivalent_wavevectors": 12, "frequency_cm-1": 23, "speed_km_per_s": 2.3, "lifetime_ps": 74, "percent_of_heat": 2.7}, {"branch": 2, "at": "q = (1/11, 0, 0)", "equivalent_wavevectors": 6, "frequency_cm-1": 26, "speed_km_per_s": 3.5, "lifetime_ps": 48, "percent_of_heat": 2.3}, {"branch": 1, "at": "q = (1/11, 0, 0)", "equivalent_wavevectors": 6, "frequency_cm-1": 16, "speed_km_per_s": 2.2, "lifetime_ps": 110, "percent_of_heat": 2.2}, {"branch": 3, "at": "q = (0, 0, 1/11)", "equivalent_wavevectors": 2, "frequency_cm-1": 33, "speed_km_per_s": 5.0, "lifetime_ps": 63, "percent_of_heat": 2.1}, {"branch": 3, "at": "q = (1/11, 0, 2/11)", "equivalent_wavevectors": 12, "frequency_cm-1": 77, "speed_km_per_s": 4.6, "lifetime_ps": 12, "percent_of_heat": 1.4}], "heat_capacity_weighted_anharmonic_linewidth_percent_of_frequency": 1.6, "cubic_forces_at_classical_thermal_displacements_percent_of_harmonic": 21, "four_phonon_percent_of_heat_carrying_phonons_scattering": 8, "tunnelling_percent_of_conductivity": 2}, "structure": {"cell": {"a": 4.852, "c": 4.649}, "sites": [["Ag", "1a", 0, 0, 0], ["Cu", "1d", "1/3", "2/3", 0.5], ["F", "6l", 0.019, 0.3515, 0.2635]], "relaxed_in": "r²SCAN", "starting_structure": "a calculated one from the Alexandria database"}, "ground_state": {"method": "r²SCAN", "program": "dft", "energy_above_hull_meV_per_atom": 12, "magnetic_order": "ferrimagnetic"}, "notes_on_the_results": {"notes": ["The conductivity would be 8% higher without four-phonon scattering, and unchanged in the relaxation-time approximation.", "Our own correction for the longest sound waves, which phono3py's mesh samples poorly, gives 10% of the conductivity.", "The grains' walls are taken to scatter every phonon. The conductivity in grains includes 0.22 W/(m K) of tunnelling, which was calculated again with the walls' scattering added to the modes' widths. The values by axis within one grain include tunnelling.", "By the fitted force constants, the lowest optical mode at Γ is 137 cm⁻¹, with 91% of its kinetic energy on F; and the lowest mode of the waves that double the cell, at M, is 65 cm⁻¹, moving the atoms mostly perpendicular to c, with 43% of its kinetic energy on Ag, 38% on F and 19% on Cu. A mode can be low because its atoms are heavy, so these shares needn't show which atom is held most loosely.", "A separate calculation of its harmonic spectrum, by frozen waves, found no imaginary mode at its own wavevectors.", "The remaining notes are on the crystal's structure and ground state.", "Another structure of this formula, one from Alexandria in space group R-3, lies 11 meV per atom below the crystal.", "Without a U, the gap in r²SCAN of a compound with moments on an open d shell can be several times too narrow."]}, "run_times": {"this_property": ["Drawing of randomly displaced supercells: 1 s on 4 vCPUs (AMD EPYC).", "r²SCAN single point, 168 runs (spin-polarised): from 8 s (24 atoms, 24 k-points) to 49 s (40 atoms, 45 k-points) on 16 vCPUs, summing to 45 min.", "r²SCAN single point, 6 runs (24 atoms, 16 k-points, spin-polarised): 28 to 31 s each on 4 vCPUs (Intel Xeon), summing to 3.0 min.", "PBEsol+U single point, 2 runs (8 atoms, spin-polarised): 8 s (5×5×5 k-mesh) and 15 s (8×8×8 k-mesh) on 4 vCPUs (AMD EPYC).", "PBEsol+U relaxation (8 atoms, 252 k-points, spin-polarised, 6 steps): 21 s on 4 vCPUs (AMD EPYC).", "PBEsol+U single point with band energies, 3 runs (8 atoms, 8×8×8 k-mesh, spin-polarised): from 11 s (bands at 30 k-points) to 29 s (bands at 141 k-points) on 4 vCPUs (AMD EPYC), summing to 52 s.", "PBEsol+U DFPT permittivity and Born charges with their ground state (8 atoms, 7×7×7 k-mesh, further k-points of its own for the field's response, spin-polarised): 26 s on 16 vCPUs (AMD EPYC).", "phono3py and FourPhonon, phonon Boltzmann transport with three-phonon scattering and randomly sampled four-phonon processes, after a fit of force constants to given forces (8 atoms, 1,331 three-phonon q-points): 4.5 min on 16 vCPUs (Intel Xeon).", "Together these used 14 vCPU-hours."]}}